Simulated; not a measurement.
{"formula": "BaMnO3", "space_group": "P6_3/mmc", "property": "the optical frequencies, with the atoms that move in each", "method": {"name": "lattice dynamics at Γ, starting from the crystal as relaxed in r²SCAN+U (U = 1.7 eV on Mn)", "program": "our DFT code", "run_in": "r²SCAN+U", "as_run": ["Our DFT code calculated the vibrations at Γ from displacements in r²SCAN+U, for the relaxed crystal, in its magnetic order and averaged over that order's domains."], "in_general": "The harmonic frequencies at the zone centre of the primitive cell are calculated in the ground state's own method and magnetic order, for a metal or an insulator. They leave out the longitudinal shift, anharmonicity and the rest of the zone, so they can't show that a crystal is stable. Against 15 or more crystals' measurements, r²SCAN's and HSE06's highest frequency was typically 2 or 3% off, more if soft. Our DFT code gives the force constants, or VASP the forces on displaced atoms, from which our own scripts take them. The scripts impose the crystal's symmetry and the acoustic sum rule, and find the modes."}, "values": {"lowest_optical_vibration_at_Γ_in_cm⁻¹": 20, "highest_vibration_at_Γ_without_the_longitudinal_shift_in_cm⁻¹": 667}, "structure": {"cell": {"a": 5.715, "c": 4.842}, "sites": [["Ba", "2c", "1/3", "2/3", 0.25], ["Mn", "2a", 0, 0, 0], ["O", "6h", 0.8517, 0.7034, 0.25]], "relaxed_in": "r²SCAN+U (U = 1.7 eV on Mn)", "starting_structure": "a calculated one from the Materials Project"}, "notes_on_the_results": {"notes": ["Our DFT code calculated the vibrations at Γ from displacements in r²SCAN+U, for the relaxed crystal, in its magnetic order and averaged over that order's domains.", "Optical vibrations at Γ in cm⁻¹, each with the element that has the largest share of its kinetic energy: 20 (43% Ba), 69 (100% Ba), 115 (×2, 100% Ba), 137 (×2, 43% Ba), 142 (100% O), 257 (×2, 97% Mn), 270 (100% O), 342 (×2, 100% O), 384 (52% O), 403 (×2, 97% O), 404 (×2, 90% O), 420 (×2, 100% O), 459 (63% Mn), 538 (×2, 100% O), 558 (100% O), 611 (×2, 61% O), 656 (63% O), 667 (100% O). In a polar crystal these are the transverse frequencies.", "Each element's frequency in cm⁻¹, if one of its atoms moved in every primitive cell, all in step, with the other atoms held, as a root mean square over sites and directions: Ba 90, Mn 374 and O 442. The root mean square of all the frequencies at Γ, with the three acoustic ones as zero, is 383 cm⁻¹."]}, "run_times": {"this_calculation": ["Our DFT code, r²SCAN+U finite-difference Γ-point phonons with their ground state (20 atoms, 60 k-points, spin-polarised): 12 min on 16 vCPUs (AMD EPYC)."]}}